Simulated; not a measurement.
{"material": "Au₅Sn on AlGaN₂(0001)", "family": "contacts to nitride semiconductors", "design": {"semiconductor": "AlGaN2", "face": "(0001)", "contact": "Au5Sn"}, "name": "Au₅Sn on AlGaN₂(0001)", "semiconductor": "AlGaN2", "semiconductor_face": "(0001)", "contact": "Au5Sn", "contact_structure": "relaxed from COD 1510571", "contact_space_group": "R32", "spin": "none, so any magnetic order is left out", "terminating_element": null, "segregated_element": null, "method": "Periodic cells of alternating semiconductor and contact, each with two interfaces and its own orientation of the contact, which takes the strain. The learned potential PET-MAD chose each cell's endings and arrangement. Our DFT code then relaxed all but the semiconductor's middle in r²SCAN (PAW, 480 eV). A barrier joins r²SCAN's Fermi level to the bulk's HSE06 band edges through the electrostatic potential in that middle, with spin–orbit coupling in the valence edge. It is the named face's, and the interface energy is the mean of that face's and the opposite one's. The interface energy is against the bulk semiconductor and the strained contact, whose strain energy is the learned potential's, at the chemical potentials given, which are in the middle of any range that is left free, and against the pure element for any added atoms. That with no reservoir has each cell at the potentials that favour it least, of those that the two crystals allow with the difference between the two mixed elements held as given. A relaxation has settled once its forces are under 0.12 eV/Å and the next step promises under 0.03 eV, or once they are under 0.35 eV/Å and two steps have gained under 0.03 eV.", "check_against_measurements": {"summary": "This method failed its comparison with measurements on such contacts. Against published electron barriers of 13 contacts on GaN and AlN, it was 1.16 eV off (root mean square), though studies of n-type and p-type layers differ by more than that among themselves. Within one study, the difference between two contacts was 1.00 eV off, which is worse than the 0.42 eV of predicting none. AlGaN₂, BN, most compounds and interface energies are unchecked. That comparison came before the search was made to favour stoichiometric faces, and a rerun of most of its cases was still worse than predicting none. The calculated gaps of GaN and AlN are 3.15 and 5.61 eV, against a measured 3.43 (Liu et al., MRS Proceedings) and 6.02 (Physical Review B 82, 075208, 2010). So these values are this method's, and aren't known to be a real contact's.", "properties": {}}, "notes": ["across this face the ordered alloy is a stack of pure planes, and each face is tried with only three of its four endings, so which parent compound's layer the contact meets, and a surplus of up to a plane, needn't be a preference", "on this polar face the barrier is rough, as the potential's slope in the semiconductor's middle is followed in a straight line to the face", "every interface is clean and at 0 K; the search lets the outer 3 to 4 Å of each crystal mix, which for a reactive metal can take up most or all of the contact, as that may be only 11 Å thick", "the search is short and can miss the lowest arrangement, and the barriers have no image lowering or band bending", "the k-mesh is shifted to leave out the zone's centre, so states at a band's very edge aren't sampled; a negative barrier means that the Fermi level lies in the band, and its size is rough", "VASP supplied the band edges' small steps from the k-mesh to the true extrema, and the spin–orbit shift", "the two mixed elements' chemical potentials differ as the energies of formation of AlN and GaN do, or as nearly as the contact allows", "in choosing the cells, any more or less N than a stoichiometric face has was priced at whichever end of the semiconductor's range of chemical potentials favours it least", "AlGaN₂ is an ordered crystal, which stands for the alloy with equal parts", "the search could add or remove outer atoms, so the element that meets the contact needn't be the one that usually ends this face"], "electron_barrier_eV": 1.6, "hole_barrier_eV": 2.58, "hse06_band_gap_eV": 4.18, "interface_energy_J_per_m2": 0.79, "interface_energy_with_no_reservoir_J_per_m2": 0.83, "values_are": "means over the cells", "cells_without_a_result": 0, "barrier_standard_error_eV": 0.14, "barrier_standard_error_is": "from the 0.27 eV by which such a contact's cells usually scatter", "chemical_potentials_against_the_elements_eV": {"Al": -2.6, "Ga": -0.65, "N": -0.65, "Au": -0.02, "Sn": -0.09}, "cells": [{"contact_face": "(0001)", "contact_strains_percent": [6.3, 6.3], "area_angstrom2": 25.7, "formula": "Al12Au17Ga15N27Sn6", "electron_barrier_eV": 1.66, "hole_barrier_eV": 2.52, "interface_energy_J_per_m2": 0.74, "rough_electron_barrier_at_the_opposite_face_eV": 2.44, "k_mesh": [6, 6, 1], "largest_force_eV_per_angstrom": 0.103, "relaxation_settled": true, "thickest_mixed_layer_angstrom": 0.0, "contact_atoms": 23, "contact_atoms_over_3.6_angstrom_from_the_semiconductors": 17, "structure_from_the_learned_potential": {"lattice_angstrom": [[0.0, 5.448, 0.0], [-4.718, -2.724, 0.0], [1.709, 1.08, 41.557]], "species": ["Au", "Au", "Au", "Sn", "Sn", "Sn", "Au", "N", "N", "N", "Ga", "Ga", "Ga", "N", "N", "N", "Al", "Al", "Al", "N", "N", "N", "Ga", "Ga", "Ga", "N", "N", "N", "Al", "Al", "Al", "N", "N", "N", "Ga", "Ga", "Ga", "N", "N", "N", "Al", "Al", "Al", "N", "N", "N", "Ga", "Ga", "Ga", "N", "N", "N", "Al", "Al", "Al", "N", "N", "N", "Ga", "Ga", "Ga", "Au", "Au", "Au", "Sn", "Au", "Au", "Au", "Au", "Sn", "Au", "Au", "Au", "Au", "Au", "Sn", "Au"], "cartesian_positions_angstrom": [[-3.744, -1.012, -16.216], [-1.179, -0.002, -16.118], [-3.41, 1.677, -16.81], [-1.416, 2.819, -15.286], [-3.124, 0.009, -12.69], [0.02, 0.014, -12.696], [-1.575, 2.719, -12.67], [-3.148, -0.0, -10.516], [-0.001, 5.447, -10.518], [-1.576, 2.721, -10.482], [-3.144, 1.818, -9.852], [-0.006, 1.818, -9.855], [-1.574, 4.534, -9.856], [-3.149, 1.814, -7.894], [-1.573, -0.905, -7.897], [0.002, 1.813, -7.896], [-1.573, 2.724, -7.319], [-3.146, -0.001, -7.315], [-0.001, 5.448, -7.314], [-3.148, 0.0, -5.427], [-0.002, 0.0, -5.426], [-1.574, 2.725, -5.43], [-4.72, -0.907, -4.758], [-1.574, 4.541, -4.758], [-3.146, 1.817, -4.758], [-4.718, -0.908, -2.798], [-1.573, 4.54, -2.798], [-3.145, 1.816, -2.798], [-3.145, 0.0, -2.226], [0.0, 0.0, -2.226], [-1.573, 2.724, -2.226], [-3.145, 0.0, -0.334], [0.0, 0.0, -0.334], [-1.573, 2.724, -0.334], [-4.718, -0.908, 0.334], [-1.573, 4.54, 0.334], [-3.145, 1.816, 0.334], [-4.718, -0.908, 2.3], [-1.573, 4.54, 2.3], [-3.145, 1.816, 2.3], [-3.145, 0.0, 2.872], [0.0, 0.0, 2.872], [-1.573, 2.724, 2.872], [-3.146, 0.001, 4.775], [-0.001, 0.001, 4.775], [-1.574, 2.725, 4.768], [-4.723, -0.904, 5.422], [-1.573, 4.537, 5.422], [-3.142, 1.819, 5.422], [-3.138, 1.821, 7.402], [-0.006, 1.821, 7.402], [-1.572, 4.533, 7.401], [-3.144, 0.002, 7.935], [-4.718, -2.723, 7.936], [-1.572, 2.726, 7.974], [-3.144, 0.001, 9.833], [-4.72, -2.724, 9.834], [-1.573, 2.726, 9.926], [-1.573, -0.883, 10.524], [-4.697, -0.918, 10.517], [-3.166, 1.806, 10.519], [-1.57, -0.246, 13.006], [-4.131, -1.247, 12.981], [-3.727, 1.477, 12.983], [-1.569, 2.703, 14.234], [-1.575, 0.46, 15.918], [-4.316, 1.118, 15.827], [-3.539, -1.61, 15.83], [-0.131, 1.965, 18.127], [-1.542, -1.007, 18.286], [-3.081, 1.964, 18.162], [0.07, 0.152, 20.361], [-1.663, 2.524, 20.584], [-3.234, 0.042, 20.33], [-1.558, -0.797, 22.534], [-3.4, 1.749, 22.751], [0.121, 1.866, 22.697]]}, "structure_relaxed_in_r2scan": {"lattice_angstrom": [[0.0, 5.448, 0.0], [-4.718, -2.724, 0.0], [1.597, 1.077, 41.564]], "species": ["Au", "Au", "Au", "Sn", "Sn", "Sn", "Au", "N", "N", "N", "Ga", "Ga", "Ga", "N", "N", "N", "Al", "Al", "Al", "N", "N", "N", "Ga", "Ga", "Ga", "N", "N", "N", "Al", "Al", "Al", "N", "N", "N", "Ga", "Ga", "Ga", "N", "N", "N", "Al", "Al", "Al", "N", "N", "N", "Ga", "Ga", "Ga", "N", "N", "N", "Al", "Al", "Al", "N", "N", "N", "Ga", "Ga", "Ga", "Au", "Au", "Au", "Sn", "Au", "Au", "Au", "Au", "Sn", "Au", "Au", "Au", "Au", "Au", "Sn", "Au"], "cartesian_positions_angstrom": [[-3.684, -0.925, -16.214], [-1.077, 0.03, -16.012], [-3.308, 1.744, -16.847], [-1.364, 2.862, -15.231], [-3.166, -0.011, -12.696], [0.035, 0.021, -12.723], [-1.576, 2.713, -12.627], [-3.159, -0.008, -10.505], [-0.01, 5.439, -10.518], [-1.585, 2.713, -10.441], [-3.158, 1.808, -9.855], [-0.012, 1.805, -9.855], [-1.581, 4.531, -9.862], [-3.16, 1.808, -7.881], [-1.58, -0.907, -7.885], [-0.004, 1.807, -7.881], [-1.581, 2.72, -7.328], [-3.153, -0.005, -7.317], [-0.009, 5.443, -7.315], [-3.15, -0.003, -5.418], [-0.005, -0.003, -5.416], [-1.578, 2.721, -5.424], [-4.723, -0.91, -4.765], [-1.577, 4.536, -4.765], [-3.149, 1.814, -4.765], [-4.718, -0.908, -2.798], [-1.573, 4.54, -2.798], [-3.145, 1.816, -2.798], [-3.145, 0.0, -2.226], [0.0, 0.0, -2.226], [-1.573, 2.724, -2.226], [-3.145, 0.0, -0.334], [0.0, 0.0, -0.334], [-1.573, 2.724, -0.334], [-4.718, -0.908, 0.334], [-1.573, 4.54, 0.334], [-3.145, 1.816, 0.334], [-4.718, -0.908, 2.3], [-1.573, 4.54, 2.3], [-3.145, 1.816, 2.3], [-3.145, 0.0, 2.872], [0.0, 0.0, 2.872], [-1.573, 2.724, 2.872], [-3.149, 0.003, 4.77], [-0.003, 0.003, 4.77], [-1.576, 2.726, 4.762], [-4.726, -0.903, 5.426], [-1.576, 4.538, 5.426], [-3.145, 1.821, 5.427], [-3.145, 1.826, 7.389], [-0.014, 1.826, 7.389], [-1.58, 4.536, 7.387], [-3.152, 0.006, 7.946], [-4.727, -2.719, 7.945], [-1.579, 2.73, 7.991], [-3.152, 0.008, 9.825], [-4.732, -2.717, 9.823], [-1.579, 2.733, 9.923], [-1.583, -0.875, 10.544], [-4.704, -0.913, 10.535], [-3.176, 1.816, 10.545], [-1.518, -0.327, 13.018], [-4.108, -1.28, 12.96], [-3.647, 1.446, 12.975], [-1.507, 2.639, 14.32], [-1.534, 0.432, 16.009], [-4.268, 1.124, 15.817], [-3.512, -1.602, 15.832], [-0.101, 2.04, 18.145], [-1.593, -1.044, 18.346], [-3.058, 1.948, 18.18], [0.073, 0.173, 20.325], [-1.649, 2.492, 20.654], [-3.224, 0.041, 20.38], [-1.532, -0.722, 22.552], [-3.434, 1.74, 22.757], [0.18, 1.806, 22.757]]}}, {"contact_face": "(0001)", "contact_strains_percent": [6.3, 6.3], "area_angstrom2": 25.7, "formula": "Al12Au17Ga15N27Sn5", "electron_barrier_eV": 1.64, "hole_barrier_eV": 2.54, "interface_energy_J_per_m2": 0.83, "rough_electron_barrier_at_the_opposite_face_eV": 2.61, "k_mesh": [6, 6, 1], "largest_force_eV_per_angstrom": 0.089, "relaxation_settled": true, "thickest_mixed_layer_angstrom": 0.0, "contact_atoms": 22, "contact_atoms_over_3.6_angstrom_from_the_semiconductors": 16, "structure_from_the_learned_potential": {"lattice_angstrom": [[0.0, 5.448, 0.0], [-4.718, -2.724, 0.0], [-2.914, -3.798, 40.239]], "species": ["Au", "Au", "Sn", "Sn", "Au", "Au", "N", "N", "N", "Ga", "Ga", "Ga", "N", "N", "N", "Al", "Al", "Al", "N", "N", "N", "Ga", "Ga", "Ga", "N", "N", "N", "Al", "Al", "Al", "N", "N", "N", "Ga", "Ga", "Ga", "N", "N", "N", "Al", "Al", "Al", "N", "N", "N", "Ga", "Ga", "Ga", "N", "N", "N", "Al", "Al", "Al", "N", "N", "N", "Ga", "Ga", "Ga", "Au", "Au", "Au", "Sn", "Au", "Au", "Au", "Au", "Sn", "Au", "Au", "Au", "Au", "Au", "Sn", "Au"], "cartesian_positions_angstrom": [[-3.675, 3.75, -14.652], [-0.826, 3.098, -15.341], [-2.656, 1.084, -15.143], [-0.232, -0.182, -12.61], [-1.388, 2.767, -12.693], [-3.011, 0.228, -12.642], [-0.01, -0.009, -10.506], [-1.572, 2.723, -10.503], [-3.144, -0.001, -10.474], [-3.135, 1.814, -9.861], [-0.002, 1.823, -9.871], [-1.593, 4.524, -9.832], [-3.147, 1.82, -7.898], [-0.0, 1.81, -7.902], [-1.57, -0.91, -7.884], [-3.149, 0.001, -7.32], [-1.571, 2.719, -7.315], [0.002, 0.001, -7.316], [-3.148, 0.0, -5.428], [-0.001, -0.0, -5.426], [-1.574, 2.722, -5.425], [-4.719, -0.909, -4.759], [-1.574, 4.54, -4.761], [-3.147, 1.816, -4.759], [-4.718, -0.908, -2.798], [-1.573, 4.54, -2.798], [-3.145, 1.816, -2.798], [-3.145, 0.0, -2.226], [0.0, 0.0, -2.226], [-1.573, 2.724, -2.226], [-3.145, 0.0, -0.334], [0.0, 0.0, -0.334], [-1.573, 2.724, -0.334], [-4.718, -0.908, 0.334], [-1.573, 4.54, 0.334], [-3.145, 1.816, 0.334], [-4.718, -0.908, 2.3], [-1.573, 4.54, 2.3], [-3.145, 1.816, 2.3], [-3.145, 0.0, 2.872], [0.0, 0.0, 2.872], [-1.573, 2.724, 2.872], [-3.146, 0.001, 4.775], [-0.001, 0.001, 4.775], [-1.574, 2.725, 4.768], [-4.723, -0.905, 5.422], [-1.574, 4.537, 5.423], [-3.143, 1.819, 5.422], [-0.007, 1.821, 7.4], [-1.573, 4.533, 7.403], [-3.139, 1.821, 7.401], [-3.147, 0.002, 7.935], [0.001, 0.002, 7.935], [-1.573, 2.724, 7.974], [-3.152, 0.002, 9.832], [0.003, 0.004, 9.833], [-1.574, 2.724, 9.926], [-3.167, 1.805, 10.523], [-1.574, -0.88, 10.513], [-4.7, -0.918, 10.527], [-3.688, 1.581, 13.016], [-1.604, -0.264, 12.963], [-4.242, -1.14, 13.043], [-1.613, 2.79, 14.425], [-3.682, 1.707, 15.991], [-4.295, -1.031, 16.067], [-1.665, -0.2, 15.784], [-1.64, 1.214, 18.178], [-5.448, 1.166, 18.181], [-3.532, -2.002, 18.678], [-3.54, 0.507, 20.142], [-5.54, -2.944, 20.872], [-1.555, 2.457, 20.718], [-5.427, 0.83, 23.14], [-3.505, -1.46, 22.154], [-2.586, 1.257, 23.172]]}, "structure_relaxed_in_r2scan": {"lattice_angstrom": [[0.0, 5.448, 0.0], [-4.718, -2.724, 0.0], [-2.896, -3.774, 40.167]], "species": ["Au", "Au", "Sn", "Sn", "Au", "Au", "N", "N", "N", "Ga", "Ga", "Ga", "N", "N", "N", "Al", "Al", "Al", "N", "N", "N", "Ga", "Ga", "Ga", "N", "N", "N", "Al", "Al", "Al", "N", "N", "N", "Ga", "Ga", "Ga", "N", "N", "N", "Al", "Al", "Al", "N", "N", "N", "Ga", "Ga", "Ga", "N", "N", "N", "Al", "Al", "Al", "N", "N", "N", "Ga", "Ga", "Ga", "Au", "Au", "Au", "Sn", "Au", "Au", "Au", "Au", "Sn", "Au", "Au", "Au", "Au", "Au", "Sn", "Au"], "cartesian_positions_angstrom": [[-3.678, 3.776, -14.588], [-0.879, 3.058, -15.321], [-2.773, 1.124, -15.136], [-0.283, -0.154, -12.626], [-1.324, 2.769, -12.661], [-3.019, 0.294, -12.62], [-0.008, -0.008, -10.513], [-1.567, 2.722, -10.472], [-3.139, -0.004, -10.452], [-3.134, 1.813, -9.871], [0.003, 1.821, -9.874], [-1.585, 4.524, -9.835], [-3.148, 1.822, -7.888], [0.002, 1.81, -7.888], [-1.567, -0.908, -7.871], [-3.147, 0.002, -7.326], [-1.57, 2.72, -7.322], [0.004, 0.002, -7.315], [-3.145, 0.001, -5.423], [0.001, 0.0, -5.416], [-1.572, 2.722, -5.42], [-4.717, -0.907, -4.764], [-1.573, 4.54, -4.766], [-3.144, 1.815, -4.764], [-4.718, -0.908, -2.798], [-1.573, 4.54, -2.798], [-3.145, 1.816, -2.798], [-3.145, 0.0, -2.226], [0.0, 0.0, -2.226], [-1.573, 2.724, -2.226], [-3.145, 0.0, -0.334], [0.0, 0.0, -0.334], [-1.573, 2.724, -0.334], [-4.718, -0.908, 0.334], [-1.573, 4.54, 0.334], [-3.145, 1.816, 0.334], [-4.718, -0.908, 2.3], [-1.573, 4.54, 2.3], [-3.145, 1.816, 2.3], [-3.145, 0.0, 2.872], [0.0, 0.0, 2.872], [-1.573, 2.724, 2.872], [-3.149, 0.002, 4.771], [-0.004, 0.002, 4.771], [-1.577, 2.727, 4.764], [-4.727, -0.903, 5.427], [-1.577, 4.538, 5.43], [-3.146, 1.821, 5.428], [-0.017, 1.825, 7.39], [-1.582, 4.537, 7.396], [-3.147, 1.825, 7.392], [-3.158, 0.006, 7.951], [-0.008, 0.007, 7.95], [-1.582, 2.728, 7.993], [-3.167, 0.008, 9.832], [-0.01, 0.01, 9.831], [-1.585, 2.727, 9.923], [-3.18, 1.81, 10.541], [-1.588, -0.877, 10.535], [-4.712, -0.916, 10.556], [-3.646, 1.597, 13.014], [-1.594, -0.32, 12.963], [-4.252, -1.135, 13.039], [-1.576, 2.759, 14.441], [-3.602, 1.697, 16.03], [-4.261, -1.028, 16.101], [-1.598, -0.257, 15.801], [-1.607, 1.151, 18.208], [-5.402, 1.12, 18.173], [-3.47, -2.027, 18.676], [-3.527, 0.466, 20.171], [-5.498, -2.94, 20.833], [-1.555, 2.461, 20.73], [-5.436, 0.88, 23.124], [-3.52, -1.492, 22.181], [-2.634, 1.308, 23.159]]}}, {"contact_face": "(10-11)", "contact_strains_percent": [6.3, -7.0], "area_angstrom2": 25.7, "formula": "Al12Au14Ga15N27Sn4", "electron_barrier_eV": 1.46, "hole_barrier_eV": 2.73, "interface_energy_J_per_m2": 1.01, "rough_electron_barrier_at_the_opposite_face_eV": 2.35, "k_mesh": [6, 6, 1], "largest_force_eV_per_angstrom": 0.106, "relaxation_settled": true, "thickest_mixed_layer_angstrom": 0.0, "contact_atoms": 18, "contact_atoms_over_3.6_angstrom_from_the_semiconductors": 12, "structure_from_the_learned_potential": {"lattice_angstrom": [[0.0, 5.448, 0.0], [-4.718, -2.724, 0.0], [2.017, -1.074, 37.11]], "species": ["Au", "Au", "Au", "Sn", "Au", "N", "N", "N", "Ga", "Ga", "Ga", "N", "N", "N", "Al", "Al", "Al", "N", "N", "N", "Ga", "Ga", "Ga", "N", "N", "N", "Al", "Al", "Al", "N", "N", "N", "Ga", "Ga", "Ga", "N", "N", "N", "Al", "Al", "Al", "N", "N", "N", "Ga", "Ga", "Ga", "N", "N", "N", "Al", "Al", "Al", "N", "N", "N", "Ga", "Ga", "Ga", "Sn", "Au", "Au", "Au", "Au", "Sn", "Au", "Au", "Au", "Au", "Au", "Sn", "Au"], "cartesian_positions_angstrom": [[-1.798, 1.914, -15.227], [-1.318, 4.618, -14.525], [-3.349, 0.042, -12.724], [-4.404, 2.902, -12.604], [-1.626, 2.503, -12.627], [-3.16, 0.004, -10.52], [-4.701, 2.732, -10.503], [-1.572, 2.709, -10.467], [-1.582, -0.908, -9.907], [-3.135, 1.799, -9.836], [-4.712, -0.893, -9.833], [-1.572, -0.904, -7.92], [-3.148, 1.812, -7.884], [-4.716, -0.911, -7.883], [-1.573, 2.73, -7.324], [-0.005, 5.444, -7.319], [-3.14, -0.005, -7.315], [-3.144, -0.001, -5.425], [-0.004, -0.001, -5.428], [-1.574, 2.726, -5.431], [-4.719, -0.908, -4.763], [-1.573, 4.54, -4.758], [-3.146, 1.817, -4.763], [-4.718, -0.908, -2.798], [-1.573, 4.54, -2.798], [-3.145, 1.816, -2.798], [-3.145, 0.0, -2.226], [0.0, 0.0, -2.226], [-1.573, 2.724, -2.226], [-3.145, 0.0, -0.334], [0.0, 0.0, -0.334], [-1.573, 2.724, -0.334], [-4.718, -0.908, 0.334], [-1.573, 4.54, 0.334], [-3.145, 1.816, 0.334], [-4.718, -0.908, 2.3], [-1.573, 4.54, 2.3], [-3.145, 1.816, 2.3], [-3.145, 0.0, 2.872], [0.0, 0.0, 2.872], [-1.573, 2.724, 2.872], [-3.146, 0.004, 4.77], [-0.0, 0.001, 4.774], [-1.575, 2.723, 4.774], [-4.716, -0.906, 5.42], [-1.576, 4.542, 5.418], [-3.147, 1.816, 5.429], [-1.577, -0.905, 7.39], [-4.713, -0.904, 7.396], [-3.146, 1.813, 7.416], [-1.565, 2.733, 7.943], [-0.011, 0.005, 7.944], [-3.142, -0.009, 7.965], [-0.022, 0.011, 9.845], [-1.558, 2.742, 9.844], [-3.143, -0.017, 9.898], [-3.143, 1.827, 10.426], [-0.018, 1.814, 10.534], [-1.556, 4.538, 10.6], [-3.313, 2.385, 13.029], [-0.285, 1.869, 13.08], [-1.453, 4.528, 13.131], [-3.213, 0.4, 14.941], [-2.551, 3.152, 15.587], [-0.526, 4.943, 16.243], [-0.162, 2.148, 17.008], [-2.759, 1.224, 17.755], [-2.382, 3.923, 18.5], [-0.26, 0.143, 19.163], [-4.437, 0.16, 19.798], [-2.272, 1.874, 20.575], [-1.862, -0.969, 21.673]]}, "structure_relaxed_in_r2scan": {"lattice_angstrom": [[0.0, 5.448, 0.0], [-4.718, -2.724, 0.0], [2.002, -1.19, 37.155]], "species": ["Au", "Au", "Au", "Sn", "Au", "N", "N", "N", "Ga", "Ga", "Ga", "N", "N", "N", "Al", "Al", "Al", "N", "N", "N", "Ga", "Ga", "Ga", "N", "N", "N", "Al", "Al", "Al", "N", "N", "N", "Ga", "Ga", "Ga", "N", "N", "N", "Al", "Al", "Al", "N", "N", "N", "Ga", "Ga", "Ga", "N", "N", "N", "Al", "Al", "Al", "N", "N", "N", "Ga", "Ga", "Ga", "Sn", "Au", "Au", "Au", "Au", "Sn", "Au", "Au", "Au", "Au", "Au", "Sn", "Au"], "cartesian_positions_angstrom": [[-1.801, 1.953, -15.255], [-1.374, 4.686, -14.52], [-3.353, 0.056, -12.67], [-4.408, 2.877, -12.604], [-1.608, 2.505, -12.632], [-3.159, -0.001, -10.478], [-4.701, 2.727, -10.499], [-1.571, 2.702, -10.463], [-1.58, -0.916, -9.906], [-3.134, 1.798, -9.83], [-4.717, -0.9, -9.83], [-1.57, -0.911, -7.911], [-3.148, 1.81, -7.872], [-4.718, -0.916, -7.872], [-1.573, 2.726, -7.318], [-0.005, 5.44, -7.314], [-3.14, -0.008, -7.316], [-3.143, -0.004, -5.421], [-0.002, -0.004, -5.419], [-1.573, 2.724, -5.422], [-4.718, -0.91, -4.763], [-1.573, 4.537, -4.758], [-3.145, 1.813, -4.763], [-4.718, -0.908, -2.798], [-1.573, 4.54, -2.798], [-3.145, 1.816, -2.798], [-3.145, 0.0, -2.226], [0.0, 0.0, -2.226], [-1.573, 2.724, -2.226], [-3.145, 0.0, -0.334], [0.0, 0.0, -0.334], [-1.573, 2.724, -0.334], [-4.718, -0.908, 0.334], [-1.573, 4.54, 0.334], [-3.145, 1.816, 0.334], [-4.718, -0.908, 2.3], [-1.573, 4.54, 2.3], [-3.145, 1.816, 2.3], [-3.145, 0.0, 2.872], [0.0, 0.0, 2.872], [-1.573, 2.724, 2.872], [-3.144, 0.001, 4.767], [0.003, -0.0, 4.772], [-1.572, 2.723, 4.773], [-4.714, -0.907, 5.423], [-1.574, 4.542, 5.42], [-3.144, 1.813, 5.428], [-1.573, -0.904, 7.386], [-4.708, -0.905, 7.391], [-3.141, 1.812, 7.403], [-1.562, 2.731, 7.946], [-0.004, 0.002, 7.949], [-3.138, -0.006, 7.975], [-0.01, 0.008, 9.84], [-1.552, 2.74, 9.836], [-3.133, -0.01, 9.902], [-3.134, 1.835, 10.467], [-0.009, 1.813, 10.528], [-1.544, 4.532, 10.596], [-3.243, 2.4, 13.036], [-0.235, 1.885, 13.059], [-1.394, 4.559, 13.133], [-3.163, 0.452, 14.973], [-2.656, 3.209, 15.614], [-0.58, 4.944, 16.219], [-0.23, 2.177, 17.016], [-2.788, 1.218, 17.782], [-2.42, 3.909, 18.491], [-0.286, 0.116, 19.183], [-4.418, 0.141, 19.835], [-2.241, 1.861, 20.572], [-1.921, -0.997, 21.797]]}}, {"contact_face": "(0001)", "contact_strains_percent": [-6.3, -6.3], "area_angstrom2": 60.0, "formula": "Al28Au52Ga35N63Sn12", "electron_barrier_eV": 1.65, "hole_barrier_eV": 2.53, "interface_energy_J_per_m2": 0.59, "rough_electron_barrier_at_the_opposite_face_eV": 2.26, "k_mesh": [4, 4, 1], "largest_force_eV_per_angstrom": 0.118, "relaxation_settled": true, "thickest_mixed_layer_angstrom": 0.0, "contact_atoms": 64, "contact_atoms_over_3.6_angstrom_from_the_semiconductors": 49, "structure_from_the_learned_potential": {"lattice_angstrom": [[-1.573, 8.172, 0.0], [-6.291, -5.448, 0.0], [-0.493, -3.165, 44.287]], "species": ["Au", "Au", "Au", "Au", "Au", "Au", "Au", "Au", "Au", "Au", "Au", "Au", "Au", "Sn", "Au", "Sn", "Sn", "Sn", "Au", "Au", "N", "N", "N", "N", "N", "N", "N", "Ga", "Ga", "Ga", "Ga", "Ga", "Ga", "Ga", "N", "N", "N", "N", "N", "N", "N", "Al", "Al", "Al", "Al", "Al", "Al", "Al", "N", "N", "N", "N", "N", "N", "N", "Ga", "Ga", "Ga", "Ga", "Ga", "Ga", "Ga", "N", "N", "N", "N", "N", "N", "N", "Al", "Al", "Al", "Al", "Al", "Al", "Al", "N", "N", "N", "N", "N", "N", "N", "Ga", "Ga", "Ga", "Ga", "Ga", "Ga", "Ga", "N", "N", "N", "N", "N", "N", "N", "Al", "Al", "Al", "Al", "Al", "Al", "Al", "N", "N", "N", "N", "N", "N", "N", "Ga", "Ga", "Ga", "Ga", "Ga", "Ga", "Ga", "N", "N", "N", "N", "N", "N", "N", "Al", "Al", "Al", "Al", "Al", "Al", "Al", "N", "N", "N", "N", "N", "N", "N", "Ga", "Ga", "Ga", "Ga", "Ga", "Ga", "Ga", "Au", "Au", "Au", "Au", "Au", "Au", "Au", "Sn", "Sn", "Au", "Au", "Au", "Au", "Au", "Au", "Au", "Au", "Sn", "Sn", "Sn", "Au", "Au", "Au", "Au", "Au", "Au", "Au", "Au", "Au", "Au", "Au", "Au", "Au", "Au", "Au", "Sn", "Sn", "Sn", "Au", "Au", "Au", "Au", "Au", "Au"], "cartesian_positions_angstrom": [[-7.401, 1.294, -17.439], [-5.512, -3.794, -17.157], [-2.048, 2.458, -17.232], [-4.568, 0.925, -17.215], [-4.439, 3.743, -16.367], [-6.415, -1.164, -16.484], [-3.521, -1.704, -16.596], [-1.379, 0.034, -15.908], [-2.506, 5.509, -15.339], [-6.36, 2.166, -14.997], [-3.383, 1.642, -14.789], [-6.367, -3.305, -14.581], [-4.816, -0.844, -14.289], [-4.337, -3.052, -12.692], [-3.089, 5.453, -12.699], [-2.702, -0.17, -12.687], [-6.589, 0.283, -12.637], [-1.88, 2.96, -12.703], [-6.215, -5.337, -12.674], [-4.781, 2.575, -12.645], [-4.704, -2.732, -10.572], [-3.123, -0.009, -10.56], [-1.588, 2.733, -10.554], [-6.307, 0.009, -10.513], [-0.007, 0.001, -10.46], [-3.152, 5.446, -10.453], [-4.724, 2.712, -10.452], [-4.712, -0.909, -9.918], [-6.293, -3.624, -9.897], [-3.149, 1.803, -9.863], [-1.587, 4.54, -9.83], [-4.708, 4.528, -9.827], [-1.56, -0.918, -9.822], [-6.298, 1.831, -9.817], [-4.716, -0.908, -7.944], [-6.29, -3.621, -7.925], [-3.14, 1.808, -7.906], [-1.57, 4.533, -7.887], [-4.723, 4.54, -7.881], [-1.576, -0.906, -7.878], [-6.293, 1.811, -7.872], [-4.716, 2.72, -7.31], [-0.001, 0.009, -7.315], [-4.722, -2.718, -7.325], [-6.286, -0.006, -7.317], [-1.57, 2.717, -7.316], [-3.146, 5.448, -7.306], [-3.15, -0.003, -7.317], [-4.721, -2.72, -5.435], [-6.289, -0.004, -5.43], [-3.152, -0.001, -5.431], [-4.716, 2.723, -5.425], [-0.001, 0.006, -5.427], [-1.574, 2.721, -5.43], [-3.145, 5.448, -5.422], [-6.291, -3.629, -4.756], [-1.572, 4.538, -4.757], [-4.72, -0.908, -4.754], [-6.292, 1.816, -4.76], [-1.574, -0.905, -4.759], [-3.146, 1.815, -4.756], [-4.72, 4.541, -4.759], [-6.291, -3.632, -2.798], [-1.573, 4.54, -2.798], [-4.718, -0.908, -2.798], [-6.291, 1.816, -2.798], [-1.573, -0.908, -2.798], [-3.145, 1.816, -2.798], [-4.718, 4.54, -2.798], [-4.718, -2.724, -2.226], [-6.291, 0.0, -2.226], [-3.145, 0.0, -2.226], [-4.718, 2.724, -2.226], [0.0, 0.0, -2.226], [-1.573, 2.724, -2.226], [-3.145, 5.448, -2.226], [-4.718, -2.724, -0.334], [-6.291, 0.0, -0.334], [-3.145, 0.0, -0.334], [-4.718, 2.724, -0.334], [0.0, 0.0, -0.334], [-1.573, 2.724, -0.334], [-3.145, 5.448, -0.334], [-6.291, -3.632, 0.334], [-1.573, 4.54, 0.334], [-4.718, -0.908, 0.334], [-6.291, 1.816, 0.334], [-1.573, -0.908, 0.334], [-3.145, 1.816, 0.334], [-4.718, 4.54, 0.334], [-6.291, -3.632, 2.3], [-1.573, 4.54, 2.3], [-4.718, -0.908, 2.3], [-6.291, 1.816, 2.3], [-1.573, -0.908, 2.3], [-3.145, 1.816, 2.3], [-4.718, 4.54, 2.3], [-4.718, -2.724, 2.872], [-6.291, 0.0, 2.872], [-3.145, 0.0, 2.872], [-4.718, 2.724, 2.872], [0.0, 0.0, 2.872], [-1.573, 2.724, 2.872], [-3.145, 5.448, 2.872], [-4.721, -2.724, 4.773], [-6.295, -0.001, 4.774], [-3.147, 0.002, 4.774], [-4.716, 2.723, 4.774], [-0.001, 0.005, 4.774], [-1.574, 2.725, 4.776], [-3.145, 5.448, 4.773], [-6.293, -3.627, 5.428], [-1.576, 4.539, 5.428], [-4.719, -0.907, 5.419], [-6.292, 1.817, 5.416], [-1.573, -0.907, 5.419], [-3.143, 1.816, 5.428], [-4.719, 4.541, 5.418], [-6.29, 1.817, 7.39], [-4.718, -0.908, 7.395], [-4.717, 4.542, 7.394], [-1.573, -0.907, 7.395], [-6.291, -3.624, 7.415], [-1.578, 4.536, 7.415], [-3.14, 1.814, 7.415], [-4.72, 2.727, 7.938], [0.0, -0.0, 7.938], [-6.29, 0.002, 7.937], [-3.146, -0.009, 7.95], [-4.709, -2.719, 7.952], [-3.153, 5.454, 7.951], [-1.573, 2.725, 7.97], [-6.295, 0.003, 9.842], [-4.718, 2.723, 9.844], [0.001, 0.004, 9.843], [-3.15, -0.023, 9.866], [-4.697, -2.714, 9.867], [-3.165, 5.463, 9.866], [-1.573, 2.726, 9.923], [-3.167, 1.794, 10.496], [-1.584, 4.572, 10.499], [-6.261, -3.637, 10.5], [-6.291, 1.819, 10.494], [-4.736, -0.903, 10.543], [-1.563, -0.895, 10.542], [-4.713, 4.526, 10.55], [-3.621, 1.188, 12.938], [-1.898, 5.269, 12.944], [-5.509, -3.705, 12.947], [-6.294, 1.83, 13.035], [-5.352, -0.914, 13.034], [-1.292, -0.36, 13.03], [-4.402, 4.06, 13.045], [-1.579, 2.727, 13.615], [-3.175, -1.762, 14.687], [-6.313, 1.884, 15.864], [-5.237, -3.551, 15.84], [-2.165, 5.532, 15.831], [-3.698, 0.889, 15.84], [-4.239, 3.744, 15.925], [-5.785, -0.844, 15.94], [-1.093, 0.058, 15.92], [-1.62, 2.789, 16.329], [-3.863, 2.067, 18.382], [-5.438, -2.433, 18.4], [-2.343, 6.621, 18.389], [-1.216, 1.185, 19.262], [-4.429, 4.814, 19.137], [-5.984, 0.26, 19.152], [-6.498, 2.966, 18.862], [-1.789, 3.892, 19.096], [-3.338, -0.627, 19.082], [-5.566, 1.71, 21.684], [-0.84, 2.583, 21.938], [-2.418, -1.948, 21.832], [-4.524, -3.742, 21.617], [-1.366, 5.344, 21.692], [-2.955, 0.791, 21.745], [-0.339, -0.127, 21.751], [-3.475, 3.501, 21.602], [-5.056, -1.025, 21.755], [-6.22, 2.704, 24.256], [-2.221, 3.823, 24.121], [-3.468, -0.534, 24.272], [-3.934, 2.027, 25.72], [-5.321, -2.76, 24.267], [-2.297, 6.659, 24.413], [-1.3, 1.2, 25.02], [-4.367, 4.943, 25.572], [-6.129, -0.188, 25.22]]}, "structure_relaxed_in_r2scan": {"lattice_angstrom": [[-1.573, 8.172, 0.0], [-6.291, -5.448, 0.0], [-0.513, -3.016, 44.321]], "species": ["Au", "Au", "Au", "Au", "Au", "Au", "Au", "Au", "Au", "Au", "Au", "Au", "Au", "Sn", "Au", "Sn", "Sn", "Sn", "Au", "Au", "N", "N", "N", "N", "N", "N", "N", "Ga", "Ga", "Ga", "Ga", "Ga", "Ga", "Ga", "N", "N", "N", "N", "N", "N", "N", "Al", "Al", "Al", "Al", "Al", "Al", "Al", "N", "N", "N", "N", "N", "N", "N", "Ga", "Ga", "Ga", "Ga", "Ga", "Ga", "Ga", "N", "N", "N", "N", "N", "N", "N", "Al", "Al", "Al", "Al", "Al", "Al", "Al", "N", "N", "N", "N", "N", "N", "N", "Ga", "Ga", "Ga", "Ga", "Ga", "Ga", "Ga", "N", "N", "N", "N", "N", "N", "N", "Al", "Al", "Al", "Al", "Al", "Al", "Al", "N", "N", "N", "N", "N", "N", "N", "Ga", "Ga", "Ga", "Ga", "Ga", "Ga", "Ga", "N", "N", "N", "N", "N", "N", "N", "Al", "Al", "Al", "Al", "Al", "Al", "Al", "N", "N", "N", "N", "N", "N", "N", "Ga", "Ga", "Ga", "Ga", "Ga", "Ga", "Ga", "Au", "Au", "Au", "Au", "Au", "Au", "Au", "Sn", "Sn", "Au", "Au", "Au", "Au", "Au", "Au", "Au", "Au", "Sn", "Sn", "Sn", "Au", "Au", "Au", "Au", "Au", "Au", "Au", "Au", "Au", "Au", "Au", "Au", "Au", "Au", "Au", "Sn", "Sn", "Sn", "Au", "Au", "Au", "Au", "Au", "Au"], "cartesian_positions_angstrom": [[-7.368, 1.215, -17.423], [-5.54, -3.925, -17.075], [-2.075, 2.384, -17.282], [-4.564, 0.858, -17.079], [-4.428, 3.712, -16.307], [-6.419, -1.282, -16.458], [-3.567, -1.78, -16.609], [-1.418, -0.066, -15.884], [-2.469, 5.434, -15.32], [-6.373, 2.146, -14.958], [-3.285, 1.694, -14.753], [-6.366, -3.376, -14.535], [-4.779, -0.823, -14.302], [-4.326, -3.034, -12.703], [-3.07, 5.455, -12.669], [-2.673, -0.15, -12.706], [-6.564, 0.305, -12.662], [-1.853, 2.977, -12.693], [-6.189, -5.34, -12.616], [-4.719, 2.629, -12.632], [-4.708, -2.723, -10.567], [-3.122, 0.004, -10.56], [-1.591, 2.744, -10.533], [-6.308, 0.022, -10.512], [-0.008, 0.007, -10.408], [-3.153, 5.46, -10.399], [-4.722, 2.727, -10.412], [-4.714, -0.899, -9.936], [-6.295, -3.613, -9.9], [-3.151, 1.813, -9.865], [-1.585, 4.555, -9.833], [-4.712, 4.542, -9.828], [-1.568, -0.908, -9.819], [-6.292, 1.837, -9.821], [-4.716, -0.901, -7.935], [-6.29, -3.612, -7.907], [-3.139, 1.814, -7.887], [-1.569, 4.539, -7.871], [-4.728, 4.546, -7.861], [-1.58, -0.897, -7.856], [-6.294, 1.814, -7.856], [-4.717, 2.725, -7.317], [-0.001, 0.015, -7.322], [-4.723, -2.71, -7.328], [-6.285, -0.002, -7.32], [-1.57, 2.723, -7.318], [-3.148, 5.453, -7.314], [-3.153, 0.003, -7.319], [-4.721, -2.716, -5.425], [-6.288, -0.002, -5.42], [-3.152, 0.001, -5.42], [-4.716, 2.726, -5.417], [0.0, 0.008, -5.42], [-1.573, 2.723, -5.419], [-3.144, 5.45, -5.415], [-6.29, -3.627, -4.762], [-1.572, 4.54, -4.764], [-4.72, -0.906, -4.758], [-6.291, 1.818, -4.768], [-1.573, -0.903, -4.766], [-3.146, 1.817, -4.762], [-4.72, 4.544, -4.767], [-6.291, -3.632, -2.798], [-1.573, 4.54, -2.798], [-4.718, -0.908, -2.798], [-6.291, 1.816, -2.798], [-1.573, -0.908, -2.798], [-3.145, 1.816, -2.798], [-4.718, 4.54, -2.798], [-4.718, -2.724, -2.226], [-6.291, 0.0, -2.226], [-3.145, 0.0, -2.226], [-4.718, 2.724, -2.226], [0.0, 0.0, -2.226], [-1.573, 2.724, -2.226], [-3.145, 5.448, -2.226], [-4.718, -2.724, -0.334], [-6.291, 0.0, -0.334], [-3.145, 0.0, -0.334], [-4.718, 2.724, -0.334], [0.0, 0.0, -0.334], [-1.573, 2.724, -0.334], [-3.145, 5.448, -0.334], [-6.291, -3.632, 0.334], [-1.573, 4.54, 0.334], [-4.718, -0.908, 0.334], [-6.291, 1.816, 0.334], [-1.573, -0.908, 0.334], [-3.145, 1.816, 0.334], [-4.718, 4.54, 0.334], [-6.291, -3.632, 2.3], [-1.573, 4.54, 2.3], [-4.718, -0.908, 2.3], [-6.291, 1.816, 2.3], [-1.573, -0.908, 2.3], [-3.145, 1.816, 2.3], [-4.718, 4.54, 2.3], [-4.718, -2.724, 2.872], [-6.291, 0.0, 2.872], [-3.145, 0.0, 2.872], [-4.718, 2.724, 2.872], [0.0, 0.0, 2.872], [-1.573, 2.724, 2.872], [-3.145, 5.448, 2.872], [-4.72, -2.723, 4.764], [-6.296, -0.0, 4.765], [-3.146, 0.003, 4.763], [-4.716, 2.723, 4.765], [-0.002, 0.006, 4.765], [-1.574, 2.726, 4.766], [-3.145, 5.449, 4.764], [-6.293, -3.627, 5.43], [-1.576, 4.539, 5.432], [-4.719, -0.905, 5.42], [-6.292, 1.818, 5.419], [-1.574, -0.906, 5.421], [-3.142, 1.817, 5.431], [-4.719, 4.541, 5.42], [-6.294, 1.82, 7.374], [-4.72, -0.902, 7.374], [-4.721, 4.543, 7.375], [-1.576, -0.904, 7.378], [-6.294, -3.622, 7.395], [-1.58, 4.539, 7.397], [-3.141, 1.817, 7.396], [-4.722, 2.728, 7.948], [-0.003, 0.003, 7.948], [-6.291, 0.005, 7.949], [-3.149, -0.006, 7.96], [-4.712, -2.714, 7.954], [-3.157, 5.456, 7.958], [-1.574, 2.726, 7.984], [-6.295, 0.007, 9.833], [-4.721, 2.722, 9.829], [-0.002, 0.006, 9.833], [-3.154, -0.019, 9.855], [-4.699, -2.705, 9.84], [-3.168, 5.464, 9.847], [-1.574, 2.724, 9.914], [-3.172, 1.799, 10.515], [-1.585, 4.572, 10.517], [-6.255, -3.635, 10.517], [-6.294, 1.822, 10.522], [-4.736, -0.906, 10.565], [-1.566, -0.901, 10.552], [-4.725, 4.529, 10.57], [-3.583, 1.239, 12.949], [-1.842, 5.239, 12.932], [-5.453, -3.72, 12.901], [-6.293, 1.829, 13.016], [-5.293, -0.891, 13.038], [-1.369, -0.468, 13.027], [-4.346, 4.063, 12.993], [-1.486, 2.709, 13.616], [-3.235, -1.885, 14.738], [-6.323, 1.759, 15.824], [-5.265, -3.682, 15.964], [-2.174, 5.404, 15.878], [-3.699, 0.76, 15.89], [-4.266, 3.63, 15.842], [-5.803, -0.959, 15.978], [-1.1, -0.062, 15.864], [-1.644, 2.676, 16.315], [-3.954, 2.23, 18.358], [-5.48, -2.313, 18.497], [-2.383, 6.768, 18.407], [-1.175, 1.386, 19.531], [-4.55, 5.024, 19.534], [-6.03, 0.346, 19.31], [-6.519, 3.07, 18.882], [-1.926, 4.03, 18.949], [-3.33, -0.414, 19.002], [-5.515, 1.531, 21.976], [-0.816, 2.413, 22.244], [-2.353, -2.101, 22.181], [-4.449, -3.907, 21.951], [-1.321, 5.173, 21.653], [-2.913, 0.628, 21.736], [-0.28, -0.281, 21.755], [-3.411, 3.333, 21.574], [-5.006, -1.221, 21.668], [-6.272, 2.794, 24.42], [-2.162, 3.985, 24.145], [-3.496, -0.366, 24.264], [-3.916, 2.133, 25.804], [-5.304, -2.611, 24.467], [-2.359, 6.773, 24.577], [-1.281, 1.311, 25.103], [-4.368, 4.987, 25.667], [-6.084, -0.047, 25.341]]}}], "notes_on_the_results": {"notes": ["the search could add or remove atoms at the chemical potentials given, as if from a reservoir, and the interface energy includes what that gained; had the two crystals been their only source, with pure elements left over or the alloy's proportions shifted, the same cells would give 0.83 J/m², or less if those elements reacted in turn"]}, "run_times": ["structure search with the learned potential PET-MAD, 5 runs (72 to 190 atoms): 317 to 1,128 s each on 16 vCPUs (AMD EPYC).", "r²SCAN relaxation in our DFT code, 4 runs (72 to 190 atoms): 100 to 708 s each on 16 vCPUs (AMD EPYC, Intel Xeon).", "r²SCAN single point in our DFT code (77 atoms): 370 s on 16 vCPUs (Intel Xeon).", "r²SCAN single point in our DFT code, 3 runs (72 to 190 atoms): 82 to 347 s each on 16 vCPUs (AMD EPYC)."]}